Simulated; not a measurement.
{"formula": "Pb7TeO13", "space_group": "R3m", "property": "spin–orbit splittings at the band edges", "method": {"name": "r²SCAN with spin–orbit coupling", "program": "dft", "known_error": "In our tests on 11 semiconductors with no atom heavier than tellurium, r²SCAN's split-off energies were typically 5% under the measured ones (in Carrier and Wei, arXiv:cond-mat/0403409), while its gaps are usually too narrow, and its spin splittings have had only one test against measurement (Sakano et al., arXiv:1205.3005)."}, "notes": ["The bands, and so the gap, were made self-consistent with spin–orbit coupling, with no atom moved.", "Coordinates of k are in the reciprocal axes of the conventional cell.", "The remaining notes are on the crystal's structure and ground state.", "The gap in r²SCAN is typically 20 to 30% too narrow, by our tests."], "values": {"r²SCAN_gap_without_the_coupling_eV": 1.5, "r²SCAN_gap_with_the_coupling_eV": 1.46, "valence_top_at": "near k = (0.33, 0.33, 0)", "conduction_bottom_at": "Γ", "valence_spin_splitting_meV": 5, "conduction_spin_splitting_meV": 0, "conduction_spin_splitting_coefficient_α_eV_Å": "under 0.05"}, "structure": {"cell": {"a": 7.633, "c": 19.23}, "sites": [["Pb", "3a", 0, 0, 0], ["Pb", "9b", 0.1665, 0.8335, 0.3274], ["Pb", "9b", 0.1671, 0.8329, 0.8284], ["Te", "3a", 0, 0, 0.4932], ["O", "3a", 0, 0, 0.126], ["O", "9b", 0.1225, 0.8775, 0.4389], ["O", "9b", 0.14, 0.86, 0.6941], ["O", "9b", 0.1957, 0.8043, 0.9606], ["O", "9b", 0.2097, 0.7903, 0.2143]], "relaxed_in": "r²SCAN", "starting_structure": "a guess, made by putting other elements into another crystal's structure, and relaxing or resizing it with learned potentials"}, "ground_state": {"method": "r²SCAN", "program": "dft", "energy_above_hull_meV_per_atom": 0, "magnetic_order": "none"}, "notes_on_the_results": {"notes": ["Without the coupling, neither edge is a threefold level that lies clear of the other bands, so no split-off energy is given.", "Spins at the valence edge: the band's two branches lie 5.3 meV apart. The edge is a valley away from the k-points at which time reversal makes them meet, so it has no linear coefficient. Of such points the band comes nearest to the edge at the zone-boundary point k = (0.5, 0, 0.5), 31 meV lower, near which its branches part by 2αk, with α of 0.05 eV Å roughly along [2 1 0], under 0.05 along [0 1 0], and next to nothing at right angles to both.", "Spins at the conduction edge: the band's two branches lie within 1 meV of each other. Near Γ they have no splitting that is linear in k, or one with a coefficient under 0.05 eV Å."]}, "run_times": {"this_property": ["r²SCAN+SOC single point with band energies (21 atoms, 3×3×3 k-mesh, with a search for the band edges over many further k-points): 93 s on 16 vCPUs (Intel Xeon)."]}}